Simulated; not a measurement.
{"formula": "CsCr3O8", "space_group": "Pnma", "property": "electric field gradients and quadrupole couplings", "method": {"name": "r²SCAN+U (U = 1 eV on Cr)", "program": "dft", "known_error": "In our tests on 74 crystals, none a known magnet or with a U, 83 quadrupole couplings lay typically 10% from the measured ones, but small ones can be far off, and in four salts with nearly degenerate d orbitals Fe's Mössbauer splittings were mostly 1.6 to 3 times too large."}, "notes": ["The gradients are for atoms at rest. Vzz is the tensor's principal value of largest size. A coupling is the size of eQVzz/h, for the isotope's tabulated quadrupole moment Q (Stone, IAEA, INDC(NDS)-0833, 2021). A site's number counts its element's sites in the structure's order.", "The gradients are those of the magnetic state, whose order, uneven filling of the orbitals or slight distortion can give a site a gradient or an asymmetry that the structure's symmetry forbids. Where it makes a site's atoms differ, the largest is given. An NQR line leaves out the hyperfine field of that order, which would split it.", "The remaining notes are on the crystal's structure and ground state.", "A real form can lie above another if it is made at high pressure or temperature. DFT can also misrank two forms, as r²SCAN puts rutile above anatase, and hcp Co above bcc.", "In our tests on oxides, the gap in r²SCAN with a U missed measured ones by 0.5 eV on average, and was about as often too wide as too narrow.", "r²SCAN+U can choose the wrong magnetic order, or give one to a crystal that really has none."], "caution": "Some of these results are doubtful; see the notes after them.", "values": {"sites": {"Cs": {"Vzz_1e21_V_per_m2": -1.62, "asymmetry": 0.71, "isotope": "133Cs", "quadrupole_coupling_size_MHz": 0.134, "highest_NQR_line_MHz": 0.027}, "Cr1": {"Vzz_1e21_V_per_m2": 0.92, "asymmetry": 0.1, "isotope": "53Cr", "quadrupole_coupling_size_MHz": 3.34, "highest_NQR_line_MHz": 1.67}, "Cr2": {"Vzz_1e21_V_per_m2": 1.05, "asymmetry": 0.39, "isotope": "53Cr", "quadrupole_coupling_size_MHz": 3.81, "highest_NQR_line_MHz": 1.95}, "Cr3": {"Vzz_1e21_V_per_m2": -0.46, "asymmetry": 0.11, "isotope": "53Cr", "quadrupole_coupling_size_MHz": 1.67, "highest_NQR_line_MHz": 0.835}, "O1": {"Vzz_1e21_V_per_m2": 3.8, "asymmetry": 0.91, "Vzz_axis": "towards a neighbouring Cr", "isotope": "17O", "quadrupole_coupling_size_MHz": 2.35, "highest_NQR_line_MHz": 0.63}, "O2": {"Vzz_1e21_V_per_m2": 2.06, "asymmetry": 0.59, "Vzz_axis": "towards a neighbouring Cr", "isotope": "17O", "quadrupole_coupling_size_MHz": 1.27, "highest_NQR_line_MHz": 0.361}, "O3": {"Vzz_1e21_V_per_m2": 2.66, "asymmetry": 0.22, "Vzz_axis": "at 14° to its shortest bond (to Cr)", "isotope": "17O", "quadrupole_coupling_size_MHz": 1.65, "highest_NQR_line_MHz": 0.49}, "O4": {"Vzz_1e21_V_per_m2": 5.35, "asymmetry": 0.15, "Vzz_axis": "along c", "isotope": "17O", "quadrupole_coupling_size_MHz": 3.31, "highest_NQR_line_MHz": 0.988}, "O5": {"Vzz_1e21_V_per_m2": 5.11, "asymmetry": 0.7, "Vzz_axis": "towards a neighbouring Cr", "isotope": "17O", "quadrupole_coupling_size_MHz": 3.17, "highest_NQR_line_MHz": 0.881}, "O6": {"Vzz_1e21_V_per_m2": 5.39, "asymmetry": 0.43, "Vzz_axis": "at 16° to its shortest bond (to Cr)", "isotope": "17O", "quadrupole_coupling_size_MHz": 3.34, "highest_NQR_line_MHz": 0.968}}}, "structure": {"cell": {"a": 16.205, "b": 5.493, "c": 8.339}, "sites": [["Cs", "4c", 0.22, 0.25, 0.0115], ["Cr", "4c", 0.1083, 0.25, 0.5447], ["Cr", "4c", 0.4193, 0.25, 0.634], ["Cr", "4c", 0.4554, 0.25, 0.2398], ["O", "4c", 0.0165, 0.25, 0.4621], ["O", "4c", 0.1795, 0.25, 0.4131], ["O", "4c", 0.3344, 0.25, 0.7308], ["O", "4c", 0.3934, 0.25, 0.4401], ["O", "8d", 0.0279, -0.0021, 0.1758], ["O", "8d", 0.1198, 0.0008, 0.6581]], "relaxed_in": "r²SCAN+U (U = 1 eV on Cr)", "starting_structure": "a measured one from the Crystallography Open Database"}, "ground_state": {"method": "r²SCAN+U", "program": "dft", "energy_above_hull_meV_per_atom": 6, "magnetic_order": "antiferromagnetic"}, "notes_on_the_results": {"notes": ["By Löwdin's projections, O4's p orbital along the axis of Vzz holds 1.50 electrons, and the two across it 1.64 each on average; O5's p orbital along the axis of Vzz holds 1.51 electrons, and the two across it 1.64 each on average; O6's p orbital along the axis of Vzz holds 1.51 electrons, and the two across it 1.64 each on average. These counts move charge from anions to cations, so they compare only between sites with like neighbours, and to about 0.03 electron. In our tests an imbalance of under 0.2 electron followed the gradient poorly.", "Where the asymmetry is near 1, Vzz's sign and axis say little.", "The remaining notes are on the crystal's structure and ground state.", "The crystal lies 6 meV per atom above another structure of this formula, one built by analogy with a form of RbCr₃O₈, in space group C2/m."]}, "run_times": {"this_property": ["r²SCAN+U single point with electric field gradients (96 atoms, 32 k-points, spin-polarised): 9.0 min on 16 vCPUs (AMD EPYC).", "r²SCAN+U single point (96 atoms, 32 k-points, spin-polarised): 4.8 min on 32 vCPUs (AMD EPYC).", "Together these used 4.9 vCPU-hours."]}}